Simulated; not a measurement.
{"formula": "NbTe3", "space_group": "P2_1/m", "property": "band gap", "method": {"name": "HSE06, without phonons or spin–orbit coupling, but for the values that name the coupling", "program": "dft", "known_error": "In our tests HSE06 closed several narrow gaps, of up to 0.3 eV, and an optical one of 0.75 eV. A zero can also be false where the real crystal has a lower symmetry."}, "notes": ["The calculation keeps the crystal's symmetry, so it could miss a gap that needs orbitals or charges to order, or atoms to pair."], "values": {"band_gap_eV": 0.0, "band_gap_with_spin_orbit_eV": 0.0}, "structure": {"cell": {"a": 10.927, "b": 3.722, "c": 17.126, "beta": 108.25}, "sites": [["Nb", "2e", 0.1541, 0.25, 0.1165], ["Nb", "2e", 0.1799, 0.25, 0.7887], ["Nb", "2e", 0.793, 0.25, 0.466], ["Te", "2e", 0.0257, 0.25, 0.2445], ["Te", "2e", 0.0573, 0.25, 0.592], ["Te", "2e", 0.0559, 0.25, 0.9327], ["Te", "2e", 0.2467, 0.25, 0.4167], ["Te", "2e", 0.417, 0.25, 0.5757], ["Te", "2e", 0.6645, 0.25, 0.0966], ["Te", "2e", 0.6686, 0.25, 0.9189], ["Te", "2e", 0.6834, 0.25, 0.2833], ["Te", "2e", 0.7017, 0.25, 0.7616]], "relaxed_in": "r²SCAN+rVV10", "starting_structure": "a guess, made by putting other elements into another crystal's structure, and relaxing or resizing it with learned potentials"}, "ground_state": {"method": "r²SCAN+rVV10", "program": "dft", "energy_above_hull_meV_per_atom": 15, "band_gap_eV": 0.0, "band_gap_with_spin_orbit_eV": 0.0, "magnetic_order": "none"}, "notes_on_the_results": {"notes": ["When HSE06 is made self-consistent with spin–orbit coupling, there is still no gap."]}, "run_times": {"this_property": ["HSE06 single point with band energies (24 atoms, 21 k-points, bands at 11 k-points): 87 s on 32 vCPUs (Intel Xeon).", "HSE06 single point (24 atoms, 21 k-points): 40 s on 32 vCPUs (Intel Xeon).", "r²SCAN+SOC single point with band energies (24 atoms, 36 k-points, with a search for the band edges over many further k-points): 3.2 min on 16 vCPUs (Intel Xeon).", "HSE06+SOC single point with band energies (24 atoms, 21 k-points, bands at 2 k-points): 14 min on 16 vCPUs (Intel Xeon).", "r²SCAN single point (24 atoms, 18 k-points): 29 s on 4 vCPUs (Intel Xeon).", "r²SCAN single point (24 atoms, 160 k-points): 19 s on 16 vCPUs (AMD EPYC).", "r²SCAN single point with band energies (24 atoms, 72 k-points, bands at 92 k-points): 45 s on 16 vCPUs (AMD EPYC).", "Together these used 6.1 vCPU-hours."]}}